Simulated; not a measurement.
{"formula": "BaRe2O8", "space_group": "P-3m1", "property": "one free layer's structure and bands, and the energy to peel it off the crystal", "method": {"name": "r²SCAN+rVV10, with HSE06 for the gap that is marked so", "program": "dft", "known_error": "In our tests its exfoliation energies lay within the wide scatter of measurements for three crystals and 35% under the one measurement for a fourth, the gaps of 11 monolayers were on average a fifth narrower than tunnelling spectra give on a substrate (which itself narrows them), and the ionisation energies of three dichalcogenides were within 0.15 eV of the usual values on a substrate, so that with the narrow gaps their affinities came out 0.4 to 0.6 eV too large, while wide-gap BN's ionisation energy was 1.5 eV too small. Those tests were all without HSE06."}, "notes": ["The layer's other figures leave out spin–orbit coupling.", "The shortest contact between the crystal's layers is O–O.", "The layer was relaxed with about 14 Å of vacuum between its images, keeping its symmetry, and wasn't tested for distortions or unstable vibrations. Its cell is converged to about 0.3% by its stress, with any steps made between relaxations in fixed cells.", "The space group and the ground state are the bulk crystal's, as are the sizes of the errors in the later notes, though their warnings about the method hold for the layer too.", "The remaining notes are on the crystal's structure and ground state.", "The gap in r²SCAN+rVV10 is typically 20 to 30% too narrow, by our tests."], "caution": "Some of these results are doubtful; see the notes after them.", "values": {"exfoliation_energy_meV_per_Å2": 24.9, "exfoliation_energy_meV_per_atom": 90, "layer_band_gap_eV": 4.87, "layer_gap_is_direct": null, "layer_least_direct_gap_eV": 4.88, "layer_least_direct_gap_at": "Γ", "layer_band_gap_hse06_eV": 5.95, "layer_band_gap_with_spin_orbit_eV": 4.79, "layer_ionisation_energy_eV": 8.96, "layer_electron_affinity_eV": 4.09, "layer_magnetic_order": "none", "layer_thickness_between_outermost_nuclei_Å": 7.16, "layer_strain_when_freed_percent": 0.7, "layer_spacing_in_the_crystal_Å": 4.85, "shortest_contact_between_layers_Å": 3.08}, "structure": {"free_layer": {"layer_group_in_its_standard_setting": "p-3m1", "cell": {"a": 6.844, "b": 6.844, "gamma": 120.0}, "columns": ["element", "x", "y", "height_Å"], "atoms": [["Ba", 0.0, 0.0, 0.0], ["Re", 0.6667, 0.3333, -1.885], ["Re", 0.3333, 0.6667, 1.885], ["O", 0.6667, 0.3333, -3.582], ["O", 0.39, 0.195, -1.312], ["O", 0.805, 0.195, -1.312], ["O", 0.805, 0.61, -1.312], ["O", 0.195, 0.39, 1.312], ["O", 0.195, 0.805, 1.312], ["O", 0.61, 0.805, 1.312], ["O", 0.3333, 0.6667, 3.582]], "relaxed_in": "r²SCAN+rVV10"}, "bulk_crystal": {"cell": {"a": 6.796, "c": 4.848}, "sites": [["Ba", "1a", 0, 0, 0], ["Re", "2d", "1/3", "2/3", 0.3945], ["O", "2d", "1/3", "2/3", 0.7479], ["O", "6i", 0.1934, 0.8066, 0.2842]], "relaxed_in": "r²SCAN+rVV10", "starting_structure": "a calculated one, made by putting other elements into a structure from the Materials Project or the Crystallography Open Database and relaxing it with the learned potential PET-OMat"}}, "ground_state": {"method": "r²SCAN+rVV10", "program": "dft", "energy_above_hull_meV_per_atom": 54, "magnetic_order": "none"}, "notes_on_the_results": {"notes": ["The layer's gap comes out indirect, with its valence top at M and its conduction bottom at Γ, but by under 0.1 eV, too little for the method to settle.", "In HSE06, by the DFT code, at the same positions and without spin–orbit coupling, the layer's gap is 5.95 eV, direct or nearly so. The crystal's gap in HSE06 is 5.48 eV.", "In the DFT code's r²SCAN+rVV10, the layer's gap is 4.79 eV with spin–orbit coupling and 4.87 eV without.", "The remaining notes are on the crystal's structure and ground state.", "The crystal's relaxation moved far from the starting structure.", "The crystal lies 54 meV per atom above another structure of this formula, one built by analogy with a form of PbRe₂O₈, in space group P31m."]}, "run_times": {"this_property": ["r²SCAN+rVV10 single point, 5 runs (11 atoms): from 5 s to 16 s (both of those: 96 k-points) on 4 vCPUs, summing to 50 s.", "r²SCAN+rVV10 relaxation in a fixed cell, 3 runs (11 atoms, 16 k-points, cell with vacuum): from 6 s (6 steps) to 8 s (5 steps) on 16 vCPUs (AMD EPYC), summing to 20 s.", "r²SCAN+rVV10 single point with band energies, 4 runs (11 atoms, 16 k-points, cell with vacuum): from 8 s (bands at 15 k-points) to 10 s (bands at 20 k-points) on 16 vCPUs (AMD EPYC), summing to 35 s.", "HSE06 single point with band energies, 2 runs (11 atoms, bands at 2 k-points): 13 s (36 k-points) and 15 s (9 k-points, cell with vacuum) on 16 vCPUs (AMD EPYC).", "r²SCAN+rVV10+SOC single point with band energies (11 atoms, 9 k-points, bands at 9 k-points, cell with vacuum): 15 s on 16 vCPUs (AMD EPYC).", "Together these used 29 vCPU-minutes."]}}